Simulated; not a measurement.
{"formula": "Na3I2Cl", "space_group": "Immm", "property": "band gap", "method": {"name": "HSE06, without phonons or spin–orbit coupling, but for the values that name the coupling", "program": "dft"}, "notes": ["The change that spin–orbit coupling makes to the gap is from HSE06 made self-consistent with it.", "Coordinates of k are in the reciprocal axes of the conventional cell."], "structure": {"cell": {"a": 4.312, "b": 6.188, "c": 13.069}, "sites": [["Na", "2a", 0, 0, 0], ["Na", "4i", 0, 0, 0.356], ["I", "4j", 0.5, 0, 0.1699], ["Cl", "2d", 0.5, 0, 0.5]], "relaxed_in": "r²SCAN+rVV10", "starting_structure": "a calculated one from the Alexandria database"}, "values": {"band_gap_eV": 4.63, "gap_type": "indirect", "valence_top_at": "zone-boundary point k = (0, 0, 1)", "conduction_bottom_at": "Γ", "least_direct_gap_eV": 4.67, "least_direct_gap_at": "Γ", "band_gap_with_spin_orbit_eV": 4.45, "gap_type_with_spin_orbit": "direct, or nearly so", "least_direct_gap_with_spin_orbit_eV": 4.45}, "ground_state": {"method": "r²SCAN+rVV10", "program": "dft", "energy_above_hull_meV_per_atom": 33, "band_gap_eV": 4.26, "band_gap_with_spin_orbit_eV": 4.1, "magnetic_order": "none"}, "notes_on_the_results": {"on_the_method": {"known_error": "In our tests on ten ionic halides to which it gave 4 to 6 eV, HSE06 was 1.1 to 2.6 eV narrower than the measured band gap."}}, "run_times": {"this_property": ["HSE06 single point with band energies (6 atoms, 36 k-points, bands at 1 k-point): 8 s on 16 vCPUs (Intel Xeon).", "HSE06 single point (6 atoms, 32 k-points): 9 s on 16 vCPUs (Intel Xeon).", "HSE06+SOC single point (6 atoms, 32 k-points): 34 s on 16 vCPUs (Intel Xeon).", "Together these used 14 vCPU-minutes."]}}